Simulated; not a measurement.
{"formula": "MgCoRhGa", "space_group": "F-43m", "property": "optical response and colour of a metal", "method": {"name": "r²SCAN", "program": "dft", "known_error": "In our tests on 21 metals, its reflectance near 633 nm missed the measured one by 4 percentage points in the median, but by 19 to 28 in copper, TiN and AuAl₂, and in an earlier test by 38 in VN."}, "notes": ["The spectrum is that of independent particles, without local fields or spin–orbit coupling. The free electrons' damping isn't calculated, but taken as 0.1 eV. The transitions between bands are smeared by 0.1 eV, and their lifetimes, which would smooth peaks and dips, are left out.", "A reflectance is a flat surface's at normal incidence, and the colour is that of its mirror reflection in daylight. They and ε are means over polarisations. The film is free-standing and has that mean ε, and the sunlight is AM1.5G. The sphere is far smaller than the wavelength, and a value for a range is a mean over photon energy.", "These are the figures of the magnetic order that is given, and can change much with that order. The plasma energy and colour can be far off if the moments are false. Its magnetic order, with its orbitals, has less symmetry than the structure, and so adds to any difference between polarisations. Domains, or warmth, would average that part out.", "The lowest plasmon is taken as the first energy at which ε₁ rises through zero with an ε₂ under 2, or under 5 if that zero is sharp. The strongest peak of energy loss can lie far higher. Over 8 eV ε₁ often grazes zero, so the plasmon can be many eV wide, and another zero could have counted. Its energy hasn't been tested against measurement.", "The remaining notes are on the crystal's structure and ground state.", "r²SCAN puts the magnetic metals Cr, Fe and Co too low in energy beside many of their compounds, so one that has been made can seem unstable, most of all where that element is among its competing phases.", "r²SCAN can give a metal moments that are too large, or that the real one lacks, and can choose the wrong order."], "values": {"unscreened_plasma_energy_of_free_electrons_eV": 4.69, "polarisation_of_plasmon_and_onset": "in the direction in which the crystal conducts best", "lowest_plasmon_eV": 16.37, "interband_onset_eV": null, "reflectance_percent": {"450 nm": 52, "550 nm": 62, "633 nm": 64, "650 nm": 64}, "permittivity_at_633_nm": {"ε1": -9.7, "ε2": 21}, "interband_ε2": {"0.5 eV": 26, "0.75 eV": 34, "1 eV": 29, "1.25 eV": 34, "1.5 eV": 31, "2 eV": 20, "3 eV": 8.5, "5 eV": 8.9}, "plasmonic_quality_−ε1/ε2_at_633_nm": 0.45, "colour_CIELAB": {"L*": 83, "a*": -1, "b*": 8, "C*": 8}, "sunlight_absorbed_by_an_opaque_piece_percent": 38, "daylight_through_a_10_nm_film_percent": 27, "width_of_hyperbolic_range_eV": null, "absorption_of_a_small_sphere_in_water_um2_per_um3": {"400 to 700 nm": 22, "700 to 1350 nm": 4.7}, "mean_interband_ε2_from_800_to_2500_nm": 31}, "structure": {"cell": {"a": 5.993}, "sites": [["Mg", "4a", 0, 0, 0], ["Co", "4c", 0.25, 0.25, 0.25], ["Rh", "4d", 0.75, 0.75, 0.75], ["Ga", "4b", 0.5, 0.5, 0.5]], "relaxed_in": "r²SCAN", "starting_structure": "a calculated one from the Open Quantum Materials Database"}, "ground_state": {"method": "r²SCAN", "program": "dft", "energy_above_hull_meV_per_atom": 82, "magnetic_order": "antiferromagnetic"}, "notes_on_the_results": {"notes": ["The free electrons' plasma energy is 4.69 eV (5.3 at 41° from a, 5.3 at 36° from c and 3.3 at 55° from a). The plasmon is given for light polarised in the direction in which the crystal conducts best. That polarisation's ε₁ first rises through zero at 3.67 eV, but with an ε₂ of 5.4 that is too damped to count as a plasmon. The lowest zero that is sharp, or has little loss, is the plasmon at 16.37 eV.", "Up to 8 eV, the mean ε₂ of the transitions between bands has local peaks of 35 at 1.3 eV and 9.2 at 5.0 eV. For light polarised in the direction in which the crystal conducts best, the ε₂ of the transitions between bands is already over 1 at 0.3 eV, the lowest energy that is looked at, so no onset is given. A clear window, in which it stays under 1 just above the plasmon, is looked for only where the plasmon lies under 5 eV.", "At 633 nm, by axis, ε is −16 + 27i at 55° from c, −6.6 + 19i at 45° from b and −6.6 + 19i at 35° from a. Depending on the polarisation, the reflectance runs from 60 to 71%, a contrast of 10 points by the unrounded values.", "Between 0.5 and 5 eV, a small sphere of it in water absorbs with its most prominent peak at 3.48 eV, where its cross-section for each volume is 56 μm² per μm³ and ε is −1.8 + 6.0i for the polarisation that absorbs most. The sphere's plasmon needs ε₁ near −3.5 and a small ε₂.", "From 0.45 eV to 1.50 eV, ε₁ is negative for one polarisation and positive for another, and that is the widest of several such stretches. But to count as hyperbolic it has to be larger in size than ε₂ in both, and no such range is 0.05 eV wide. Within that stretch it comes nearest at 0.56 eV, where ε is −60 + 34i at 45° from c and 23 + 49i at 55° from c.", "The order of its spins splits polarisations that the structure makes alike, so its contrast between polarisations and any hyperbolic range may owe something to that order, and aren't given as values."]}, "run_times": {"this_property": ["r²SCAN single point with independent-particle optics (8 atoms, 864 k-points, 113 bands, k·p interpolation between the k-points, spin-polarised): 3.5 min on 4 vCPUs (AMD EPYC)."]}}